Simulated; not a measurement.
{"formula": "RbLiHgSe2", "space_group": "I-4m2", "property": "band gap", "method": {"name": "HSE06, without phonons or spin–orbit coupling, but for the values that name the coupling", "program": "dft", "known_error": "In our tests on 150 semiconductors to which it gave 1 to 4 eV, HSE06 missed the measured gap by 0.3 eV on average, and was up to about 1 eV too narrow in ionic ones."}, "notes": ["The change that spin–orbit coupling makes to the gap is from HSE06 made self-consistent with it.", "In our tests on 16 gaps under 4 eV, HSE06 with the coupling was 0.2 eV narrower than measured on average, and it can be 1 eV narrower in an ionic crystal."], "structure": {"cell": {"a": 4.308, "c": 14.197}, "sites": [["Rb", "2a", 0, 0, 0], ["Li", "2c", 0, 0.5, 0.25], ["Hg", "2d", 0, 0.5, 0.75], ["Se", "4e", 0, 0, 0.3622]], "relaxed_in": "r²SCAN+rVV10", "starting_structure": "a calculated one from the Alexandria database"}, "values": {"band_gap_eV": 1.57, "gap_type": "direct", "valence_top_at": "Γ", "conduction_bottom_at": "Γ", "least_direct_gap_eV": 1.57, "band_gap_with_spin_orbit_eV": 1.5, "least_direct_gap_with_spin_orbit_eV": 1.5}, "ground_state": {"method": "r²SCAN+rVV10", "program": "dft", "energy_above_hull_meV_per_atom": 0, "band_gap_eV": 1.12, "band_gap_with_spin_orbit_eV": 1.06, "magnetic_order": "none"}, "run_times": {"this_property": ["HSE06 single point with band energies (5 atoms, 147 k-points, bands at 1 k-point): 15 s on 16 vCPUs (Intel Xeon).", "HSE06 single point (5 atoms, 32 k-points): 7 s on 16 vCPUs (Intel Xeon).", "HSE06+SOC single point (5 atoms, 32 k-points): 46 s on 16 vCPUs (Intel Xeon).", "Together these used 18 vCPU-minutes."]}}